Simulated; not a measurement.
{"formula": "Ba2PdAl7", "space_group": "P-4m2", "property": "relaxed structure and formation energy", "method": {"name": "r²SCAN", "program": "dft", "known_error": "On alloys and other crystals with few anions or none in our tests, it missed measured formation enthalpies by 0.05 eV per atom and volumes by 1.5% on average. Its competing phases and elements may have used any of our builds. Put on one zero, their energies agreed within 0.13 meV per atom in nine of ten, but about one magnetic run in fifty ended in another state."}, "notes": ["A learned potential took the relaxation's first steps, and DFT finished it. No distortion of lower symmetry was looked for, except any that an order of spins or orbitals brings, so the crystal may be unstable against one.", "The hull is built from a list of measured and predicted phases of these elements, in the same method. Most of those were relaxed by a learned potential and then loosely by DFT, which in a few left the potential's cell as it was.", "In our tests the cohesive energies of 22 transition metals missed by 0.4 eV per atom on average, and a compound carries its elements' errors in proportion.", "The states at the Fermi level are averaged over about 0.1 eV.", "A label such as Al1 counts that element's sites, in the structure's order.", "The formation energy is relative to bcc Ba, fcc Pd (ferromagnetic in r²SCAN, unlike the real metal; the moments lower that metal by about 10 meV per Pd atom) and fcc Al.", "Our list of phases has no other structure of this formula, so none was compared."], "structure": {"cell": {"a": 4.527, "c": 11.253}, "sites": [["Ba", "2g", 0, 0.5, 0.2478], ["Pd", "1a", 0, 0, 0], ["Al", "1b", 0.5, 0.5, 0], ["Al", "1c", 0.5, 0.5, 0.5], ["Al", "1d", 0, 0, 0.5], ["Al", "2g", 0, 0.5, 0.6347], ["Al", "2g", 0, 0.5, 0.8823]], "relaxed_in": "r²SCAN", "before_relaxation": {"source": "a calculated one from the Alexandria database", "space_group": "P-4m2", "cell": {"a": 4.542, "c": 11.263}, "sites": [["Ba", "2g", 0, 0.5, 0.2483], ["Pd", "1a", 0, 0, 0], ["Al", "1b", 0.5, 0.5, 0], ["Al", "1c", 0.5, 0.5, 0.5], ["Al", "1d", 0, 0, 0.5], ["Al", "2g", 0, 0.5, 0.6352], ["Al", "2g", 0, 0.5, 0.8814]]}}, "values": {"formation_energy_eV_per_atom": -0.363, "energy_above_hull_meV_per_atom": 63, "cohesive_energy_eV_per_atom": 3.7, "band_gap_eV": 0.0, "states_at_fermi_level_per_eV_per_atom": 0.45, "unenhanced_sommerfeld_coefficient_mJ_per_K2_per_mol_of_atoms": 1.06, "density_g_per_cm3": 4.1, "volume_Å3_per_atom": 23.06, "magnetic_order": "none", "dimensions_of_bonding": 3, "is_polar": false, "nearest_neighbours_Å": {"Al–Al": 2.62, "Pd–Al": 2.62, "Ba–Al": 3.46}, "neighbours": {"Ba": "14 Al at 3.46 to 3.63 Å and 2 Pd at 3.59 Å", "Pd": "8 Al (4 at 2.62 and 4 at 3.20 Å) and 4 Ba at 3.59 Å", "Al1": "4 Al at 2.62 Å, 4 Pd at 3.20 Å and 4 Ba at 3.59 Å [distorted cuboctahedron]", "Al2 and Al3": "8 Al (4 at 2.72 and 4 at 3.20 Å) and 4 Ba at 3.63 Å [distorted cuboctahedron]", "Al4": "5 Al (4 at 2.72 and 1 at 2.79 Å) and 4 Ba at 3.46 Å", "Al5": "2 Pd at 2.62 Å, 3 Al (2 at 2.62 and 1 at 2.79 Å) and 4 Ba at 3.52 Å"}, "lowest_mixture_of_other_formulas": [{"formula": "BaPd2Al5", "space_group": "Immm", "share_of_atoms": 0.4, "formation_energy_eV_per_atom": -0.636, "structure_is_from": "OQMD"}, {"formula": "BaAl4", "space_group": "I4/mmm", "share_of_atoms": 0.392, "formation_energy_eV_per_atom": -0.28, "structure_is_from": "the Materials Project"}, {"formula": "Ba21Al40", "space_group": "P31m", "share_of_atoms": 0.208, "formation_energy_eV_per_atom": -0.298, "structure_is_from": "the Materials Project"}], "energy_above_that_mixture_meV_per_atom": 63}, "notes_on_the_results": {"notes": ["The relaxation ended with a net 0.18 μB in its cell of 10 atoms, which counts as only a trace, so the final run had no spin."]}, "run_times": {"relaxation_and_ground_state": ["The learned potential PET-MAD, first guess at the structure, which DFT may not use (10 atoms): 11 s on 4 vCPUs (Intel Xeon).", "r²SCAN single point, 4 runs (10 atoms): from 7 s (128 k-points, light settings) to 17 s (384 k-points) on 4 vCPUs (AMD EPYC), summing to 53 s.", "r²SCAN relaxation, 2 runs (10 atoms): 14 s (384 k-points, 5 steps) and 28 s (192 k-points, spin-polarised, 6 steps) on 16 vCPUs (AMD EPYC).", "r²SCAN single point with band energies (10 atoms, 196 k-points, bands at 121 k-points): 8 s on 16 vCPUs (AMD EPYC).", "Together these used 18 vCPU-minutes."]}}